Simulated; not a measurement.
{"material": "amorphous Ta₀.₆Hf₀.₄O₂.₃ on GaN", "family": "amorphous insulators on GaN and silicon carbide", "design": {"channel": "GaN", "host": "Ta", "guest": "Hf", "share": 0.4, "nitrogen": 0}, "what": "one periodic stack of amorphous Ta₀.₆Hf₀.₄O₂.₃ and GaN(0001), with two interfaces", "formula": "Ga120Hf12Ta18H18N120O78", "method": "Quenched from the melt with the learned potential PET-MAD, and partly relaxed in r²SCAN with the channel's inner planes held. The barriers use this stack's line-up, HSE06 edges for the channel, and dielectric-dependent PBE0 edges for the vibrating glass. The channel is two mirrored halves, whose backs are capped with hydrogen and face each other across a gap.", "check_against_measurements": {"summary": "Barriers for holes were compared with 18 photoemission values from three groups, mostly of simple oxides on GaN. A change of insulator within one group's values was 0.63 eV off, against 1.03 eV for predicting no change, but among the metal oxides alone it was hardly better than predicting no change. Barriers for electrons failed the same check (1.6 eV off, no better than no change), and oxynitrides, the interface's own dipole and the other properties are unchecked.", "properties": {"barrier for holes": {"bar": "missed, with an error in a change of 0.63 eV, where 0.5 was allowed and predicting no change gives 1.03", "least_change_taken_as_resolved": "0.65 eV"}}, "failed": {"barrier for electrons": "an error in a change of 1.63 eV, against a bar of 0.50 and 1.60 for predicting no change"}}, "known_limit": "Against 12 measured cases on GaN and SiC, ten of this method's conduction edges were within about 0.8 eV, as often high as low. MgO's was about 3 eV too low, and that of an oxide of Al and Ti 1.5 eV too high. So a change in the barrier for electrons between insulators was no better than predicting none.", "caveats": ["By our own rule, a cell is partly crystallised if its cations' strongest Bragg peak is over half a perfect crystal's. Glassy ones have 0.15 to 0.4 of it, and some lie between.", "The hybrid's gaps of these glasses can miss those of real films by about 2 eV either way. Silica's is 9.9 eV against a measured 8.9 (Afanas'ev and Stesmans, 2000), and MgO's barriers on GaN are 2.3 eV for holes and 0.1 for electrons, against a measured 1.2 and 2.8 (Supardan and colleagues, 2019)."], "against_photoemission": "This very pair wasn't compared. In the check's Ta₂O₅ on GaN, the insulator's conduction edge over the channel's valence edge is 0.78 eV above one group's measured value, and the barrier for holes is 0.44 eV above one group's measured value. This design may miss by another amount.", "quench_ps": 13.8, "partly_crystallised": false, "strongest_bragg_peak_of_the_cations": 0.236, "barriers_ev": {"electrons": 1.943, "holes": 0.536}, "r2scan_gap_at_one_k_point_ev": 2.397, "largest_force_left_ev_angstrom": 0.114, "structure_from_learned_potential": {"lattice_angstrom": [[9.567, 5.524, 0.0], [-9.567, 5.524, 0.0], [0.0, 0.0, 45.12]], "sites_fractional": [["Ga", 0.0046, 0.5069, 0.6237], ["Ga", 0.1584, 0.8317, 0.623], ["Ga", 0.9948, 0.9986, 0.6218], ["Ga", 0.165, 0.337, 0.622], ["Ga", 0.3334, 0.6771, 0.6218], ["Ga", 0.333, 0.167, 0.6146], ["Ga", 0.5029, 0.5028, 0.6231], ["Ga", 0.6618, 0.8356, 0.6228], ["Ga", 0.5084, 0.0084, 0.6221], ["Ga", 0.6698, 0.334, 0.6217], ["Ga", 0.8289, 0.6635, 0.6206], ["Ga", 0.8325, 0.1673, 0.6193], ["N", 0.1657, 0.6717, 0.6067], ["N", 0.3319, 0.9985, 0.6091], ["N", 0.1649, 0.1673, 0.6081], ["N", 0.3345, 0.5043, 0.6101], ["N", 0.499, 0.8392, 0.6063], ["N", 0.5011, 0.3339, 0.6075], ["N", 0.6641, 0.6684, 0.6077], ["N", 0.8319, 0.9997, 0.607], ["N", 0.6697, 0.1722, 0.6058], ["N", 0.8348, 0.5002, 0.6077], ["N", 0.9951, 0.8341, 0.6073], ["N", 0.0011, 0.338, 0.6076], ["Ga", 0.1663, 0.6669, 0.5643], ["Ga", 0.3332, 0.9971, 0.5642], ["Ga", 0.1645, 0.1665, 0.5637], ["Ga", 0.334, 0.5014, 0.5653], ["Ga", 0.5001, 0.834, 0.5641], ["Ga", 0.5022, 0.3352, 0.5636], ["Ga", 0.6665, 0.6676, 0.5646], ["Ga", 0.8324, 0.9991, 0.5642], ["Ga", 0.6669, 0.1673, 0.5635], ["Ga", 0.8346, 0.5, 0.5645], ["Ga", 0.9995, 0.8332, 0.5643], ["Ga", 0.0001, 0.3349, 0.5645], ["N", 0.0, 0.5, 0.5501], ["N", 0.1667, 0.8333, 0.5501], ["N", 0.0, 0.0, 0.5501], ["N", 0.1667, 0.3333, 0.5501], ["N", 0.3333, 0.6667, 0.5501], ["N", 0.3333, 0.1667, 0.5501], ["N", 0.5, 0.5, 0.5501], ["N", 0.6667, 0.8333, 0.5501], ["N", 0.5, 0.0, 0.5501], ["N", 0.6667, 0.3333, 0.5501], ["N", 0.8333, 0.6667, 0.5501], ["N", 0.8333, 0.1667, 0.5501], ["Ga", 0.0, 0.5, 0.5067], ["Ga", 0.1667, 0.8333, 0.5067], ["Ga", 0.0, 0.0, 0.5067], ["Ga", 0.1667, 0.3333, 0.5067], ["Ga", 0.3333, 0.6667, 0.5067], ["Ga", 0.3333, 0.1667, 0.5067], ["Ga", 0.5, 0.5, 0.5067], ["Ga", 0.6667, 0.8333, 0.5067], ["Ga", 0.5, 0.0, 0.5067], ["Ga", 0.6667, 0.3333, 0.5067], ["Ga", 0.8333, 0.6667, 0.5067], ["Ga", 0.8333, 0.1667, 0.5067], ["N", 0.1667, 0.6667, 0.4925], ["N", 0.3333, 1.0, 0.4925], ["N", 0.1667, 0.1667, 0.4925], ["N", 0.3333, 0.5, 0.4925], ["N", 0.5, 0.8333, 0.4925], ["N", 0.5, 0.3333, 0.4925], ["N", 0.6667, 0.6667, 0.4925], ["N", 0.8333, 1.0, 0.4925], ["N", 0.6667, 0.1667, 0.4925], ["N", 0.8333, 0.5, 0.4925], ["N", 0.0, 0.8333, 0.4925], ["N", 1.0, 0.3333, 0.4925], ["Ga", 0.1667, 0.6667, 0.4492], ["Ga", 0.3333, 1.0, 0.4492], ["Ga", 0.1667, 0.1667, 0.4492], ["Ga", 0.3333, 0.5, 0.4492], ["Ga", 0.5, 0.8333, 0.4492], ["Ga", 0.5, 0.3333, 0.4492], ["Ga", 0.6667, 0.6667, 0.4492], ["Ga", 0.8333, 1.0, 0.4492], ["Ga", 0.6667, 0.1667, 0.4492], ["Ga", 0.8333, 0.5, 0.4492], ["Ga", 0.0, 0.8333, 0.4492], ["Ga", 1.0, 0.3333, 0.4492], ["N", 0.0, 0.5, 0.435], ["N", 0.1667, 0.8333, 0.435], ["N", 0.0, 0.0, 0.435], ["N", 0.1667, 0.3333, 0.435], ["N", 0.3333, 0.6667, 0.435], ["N", 0.3333, 0.1667, 0.435], ["N", 0.5, 0.5, 0.435], ["N", 0.6667, 0.8333, 0.435], ["N", 0.5, 0.0, 0.435], ["N", 0.6667, 0.3333, 0.435], ["N", 0.8333, 0.6667, 0.435], ["N", 0.8333, 0.1667, 0.435], ["Ga", 0.0, 0.5, 0.3916], ["Ga", 0.1667, 0.8333, 0.3916], ["Ga", 0.0, 0.0, 0.3916], ["Ga", 0.1667, 0.3333, 0.3916], ["Ga", 0.3333, 0.6667, 0.3916], ["Ga", 0.3333, 0.1667, 0.3916], ["Ga", 0.5, 0.5, 0.3916], ["Ga", 0.6667, 0.8333, 0.3916], ["Ga", 0.5, 0.0, 0.3916], ["Ga", 0.6667, 0.3333, 0.3916], ["Ga", 0.8333, 0.6667, 0.3916], ["Ga", 0.8333, 0.1667, 0.3916], ["N", 0.1667, 0.6667, 0.3774], ["N", 0.3333, 1.0, 0.3774], ["N", 0.1667, 0.1667, 0.3774], ["N", 0.3333, 0.5, 0.3774], ["N", 0.5, 0.8333, 0.3774], ["N", 0.5, 0.3333, 0.3774], ["N", 0.6667, 0.6667, 0.3774], ["N", 0.8333, 1.0, 0.3774], ["N", 0.6667, 0.1667, 0.3774], ["N", 0.8333, 0.5, 0.3774], ["N", 0.0, 0.8333, 0.3774], ["N", 1.0, 0.3333, 0.3774], ["H", 0.3333, 1.0, 0.3548], ["H", 0.1667, 0.1667, 0.3548], ["H", 0.3333, 0.5, 0.3548], ["H", 0.5, 0.8333, 0.3548], ["H", 0.6667, 0.6667, 0.3548], ["H", 0.6667, 0.1667, 0.3548], ["H", 0.8333, 0.5, 0.3548], ["H", 0.0, 0.8333, 0.3548], ["H", 1.0, 0.3333, 0.3548], ["Ga", 0.0004, 0.4949, 0.001], ["Ga", 0.1647, 0.8268, 0.0008], ["Ga", 0.9986, 0.9965, 0.0069], ["Ga", 0.1611, 0.3261, 0.9977], ["Ga", 0.3335, 0.6653, 0.9999], ["Ga", 0.3366, 0.1645, 0.9995], ["Ga", 0.4979, 0.4959, 0.0008], ["Ga", 0.6616, 0.8258, 0.998], ["Ga", 0.5015, 0.9963, 0.9987], ["Ga", 0.6645, 0.3292, 0.0012], ["Ga", 0.8279, 0.6635, 0.0003], ["Ga", 0.8314, 0.166, 0.9988], ["N", 0.1658, 0.6617, 0.0153], ["N", 0.333, 0.9954, 0.013], ["N", 0.1668, 0.164, 0.0141], ["N", 0.3267, 0.4931, 0.0127], ["N", 0.5001, 0.8308, 0.0141], ["N", 0.4992, 0.3309, 0.0149], ["N", 0.6623, 0.6642, 0.0154], ["N", 0.8298, 0.9961, 0.0124], ["N", 0.6657, 0.1618, 0.0148], ["N", 0.8339, 0.4984, 0.0135], ["N", 0.9985, 0.8297, 0.0145], ["N", 0.9986, 0.3269, 0.0143], ["Ga", 0.1671, 0.6658, 0.0579], ["Ga", 0.3342, 0.9995, 0.0569], ["Ga", 0.1686, 0.1685, 0.058], ["Ga", 0.3321, 0.4991, 0.0568], ["Ga", 0.5001, 0.8333, 0.0571], ["Ga", 0.5003, 0.3334, 0.0578], ["Ga", 0.6659, 0.6667, 0.0577], ["Ga", 0.8304, 0.9993, 0.0575], ["Ga", 0.6664, 0.1658, 0.0575], ["Ga", 0.8335, 0.4997, 0.0573], ["Ga", 0.9999, 0.8314, 0.0584], ["Ga", 0.0001, 0.3323, 0.0574], ["N", 0.0, 0.5, 0.0717], ["N", 0.1667, 0.8333, 0.0717], ["N", 0.0, 0.0, 0.0717], ["N", 0.1667, 0.3333, 0.0717], ["N", 0.3333, 0.6667, 0.0717], ["N", 0.3333, 0.1667, 0.0717], ["N", 0.5, 0.5, 0.0717], ["N", 0.6667, 0.8333, 0.0717], ["N", 0.5, 0.0, 0.0717], ["N", 0.6667, 0.3333, 0.0717], ["N", 0.8333, 0.6667, 0.0717], ["N", 0.8333, 0.1667, 0.0717], ["Ga", 0.0, 0.5, 0.1151], ["Ga", 0.1667, 0.8333, 0.1151], ["Ga", 0.0, 0.0, 0.1151], ["Ga", 0.1667, 0.3333, 0.1151], ["Ga", 0.3333, 0.6667, 0.1151], ["Ga", 0.3333, 0.1667, 0.1151], ["Ga", 0.5, 0.5, 0.1151], ["Ga", 0.6667, 0.8333, 0.1151], ["Ga", 0.5, 0.0, 0.1151], ["Ga", 0.6667, 0.3333, 0.1151], ["Ga", 0.8333, 0.6667, 0.1151], ["Ga", 0.8333, 0.1667, 0.1151], ["N", 0.1667, 0.6667, 0.1293], ["N", 0.3333, 1.0, 0.1293], ["N", 0.1667, 0.1667, 0.1293], ["N", 0.3333, 0.5, 0.1293], ["N", 0.5, 0.8333, 0.1293], ["N", 0.5, 0.3333, 0.1293], ["N", 0.6667, 0.6667, 0.1293], ["N", 0.8333, 1.0, 0.1293], ["N", 0.6667, 0.1667, 0.1293], ["N", 0.8333, 0.5, 0.1293], ["N", 0.0, 0.8333, 0.1293], ["N", 1.0, 0.3333, 0.1293], ["Ga", 0.1667, 0.6667, 0.1727], ["Ga", 0.3333, 1.0, 0.1727], ["Ga", 0.1667, 0.1667, 0.1727], ["Ga", 0.3333, 0.5, 0.1727], ["Ga", 0.5, 0.8333, 0.1727], ["Ga", 0.5, 0.3333, 0.1727], ["Ga", 0.6667, 0.6667, 0.1727], ["Ga", 0.8333, 1.0, 0.1727], ["Ga", 0.6667, 0.1667, 0.1727], ["Ga", 0.8333, 0.5, 0.1727], ["Ga", 0.0, 0.8333, 0.1727], ["Ga", 1.0, 0.3333, 0.1727], ["N", 0.0, 0.5, 0.1869], ["N", 0.1667, 0.8333, 0.1869], ["N", 0.0, 0.0, 0.1869], ["N", 0.1667, 0.3333, 0.1869], ["N", 0.3333, 0.6667, 0.1869], ["N", 0.3333, 0.1667, 0.1869], ["N", 0.5, 0.5, 0.1869], ["N", 0.6667, 0.8333, 0.1869], ["N", 0.5, 0.0, 0.1869], ["N", 0.6667, 0.3333, 0.1869], ["N", 0.8333, 0.6667, 0.1869], ["N", 0.8333, 0.1667, 0.1869], ["Ga", 0.0, 0.5, 0.2302], ["Ga", 0.1667, 0.8333, 0.2302], ["Ga", 0.0, 0.0, 0.2302], ["Ga", 0.1667, 0.3333, 0.2302], ["Ga", 0.3333, 0.6667, 0.2302], ["Ga", 0.3333, 0.1667, 0.2302], ["Ga", 0.5, 0.5, 0.2302], ["Ga", 0.6667, 0.8333, 0.2302], ["Ga", 0.5, 0.0, 0.2302], ["Ga", 0.6667, 0.3333, 0.2302], ["Ga", 0.8333, 0.6667, 0.2302], ["Ga", 0.8333, 0.1667, 0.2302], ["N", 0.1667, 0.6667, 0.2444], ["N", 0.3333, 1.0, 0.2444], ["N", 0.1667, 0.1667, 0.2444], ["N", 0.3333, 0.5, 0.2444], ["N", 0.5, 0.8333, 0.2444], ["N", 0.5, 0.3333, 0.2444], ["N", 0.6667, 0.6667, 0.2444], ["N", 0.8333, 1.0, 0.2444], ["N", 0.6667, 0.1667, 0.2444], ["N", 0.8333, 0.5, 0.2444], ["N", 0.0, 0.8333, 0.2444], ["N", 1.0, 0.3333, 0.2444], ["H", 0.3333, 1.0, 0.267], ["H", 0.1667, 0.1667, 0.267], ["H", 0.3333, 0.5, 0.267], ["H", 0.5, 0.8333, 0.267], ["H", 0.6667, 0.6667, 0.267], ["H", 0.6667, 0.1667, 0.267], ["H", 0.8333, 0.5, 0.267], ["H", 0.0, 0.8333, 0.267], ["H", 1.0, 0.3333, 0.267], ["O", 0.1034, 0.0356, 0.9152], ["O", 0.3325, 0.3708, 0.8998], ["Ta", 0.014, 0.1633, 0.8501], ["O", 0.0289, 0.551, 0.7651], ["O", 0.6155, 0.1216, 0.8509], ["O", 0.6716, 0.0163, 0.9095], ["O", 0.838, 0.7531, 0.9053], ["O", 0.5317, 0.1788, 0.9067], ["Ta", 0.6689, 0.1757, 0.9347], ["O", 0.7487, 0.3749, 0.7162], ["O", 0.9801, 0.9972, 0.6638], ["O", 0.4404, 0.5943, 0.8493], ["O", 0.6789, 0.8432, 0.7731], ["Ta", 0.6504, 0.4685, 0.6903], ["O", 0.0686, 0.9649, 0.7576], ["O", 0.8422, 0.6359, 0.7689], ["O", 0.5537, 0.0581, 0.6611], ["O", 0.4366, 0.2592, 0.8511], ["O", 0.3304, 0.08, 0.8049], ["O", 0.5337, 0.9989, 0.9578], ["O", 0.9087, 0.6956, 0.8575], ["O", 0.204, 0.3472, 0.8464], ["O", 0.6556, 0.2947, 0.9617], ["Ta", 0.6809, 0.764, 0.7363], ["Hf", 0.6818, 0.9831, 0.8624], ["O", 0.7934, 0.2368, 0.7752], ["O", 0.3404, 0.8387, 0.8272], ["O", 0.1754, 0.8709, 0.8731], ["O", 0.203, 0.591, 0.7173], ["O", 0.6873, 0.3406, 0.6631], ["Ta", 0.1586, 0.655, 0.9379], ["O", 0.0158, 0.24, 0.8883], ["O", 0.0405, 0.7837, 0.8057], ["Hf", 0.2407, 0.2185, 0.9302], ["O", 0.8278, 0.4638, 0.8097], ["O", 0.8376, 0.1652, 0.66], ["O", 0.3346, 0.6933, 0.9594], ["O", 0.8957, 0.0799, 0.7634], ["O", 0.1375, 0.3007, 0.6623], ["Hf", 0.9293, 0.8051, 0.6883], ["O", 0.1141, 0.8269, 0.6629], ["O", 0.3362, 0.1757, 0.9598], ["O", 0.6273, 0.8375, 0.6613], ["O", 0.8734, 0.9776, 0.8677], ["Ta", 0.194, 0.5461, 0.7576], ["O", 0.4292, 0.4304, 0.8023], ["Ta", 0.2885, 0.7923, 0.8676], ["O", 0.6585, 0.4951, 0.9133], ["Ta", 0.2974, 0.4899, 0.8754], ["O", 0.1285, 0.0792, 0.8529], ["O", 0.2465, 0.8208, 0.7637], ["O", 0.5418, 0.0089, 0.7803], ["O", 0.5304, 0.4742, 0.662], ["O", 0.2956, 0.2303, 0.7673], ["O", 0.5016, 0.3839, 0.7178], ["Hf", 0.5067, 0.8854, 0.6867], ["O", 0.521, 0.6723, 0.9102], ["O", 0.8136, 0.6457, 0.6615], ["O", 0.6204, 0.8732, 0.8248], ["O", 0.3503, 0.6391, 0.7828], ["Hf", 0.8092, 0.4099, 0.7657], ["O", 0.0335, 0.4816, 0.9606], ["O", 0.8368, 0.1849, 0.9578], ["O", 0.131, 0.7759, 0.9618], ["O", 0.0919, 0.1708, 0.8054], ["O", 0.0314, 0.7341, 0.7144], ["Ta", 0.8343, 0.5841, 0.8934], ["O", 0.1066, 0.1682, 0.7175], ["Hf", 0.0449, 0.7756, 0.7608], ["O", 0.7417, 0.4287, 0.8655], ["O", 0.4819, 0.8527, 0.8768], ["Hf", 0.5271, 0.6672, 0.8067], ["Hf", 0.296, 0.236, 0.8183], ["O", 0.1782, 0.499, 0.9138], ["Ta", 0.5822, 0.2528, 0.8686], ["O", 0.5998, 0.3402, 0.7713], ["Hf", 0.9979, 0.3246, 0.9276], ["Ta", 0.4737, 0.3896, 0.7607], ["Ta", 0.857, 0.641, 0.8149], ["Hf", 0.5057, 0.8337, 0.9268], ["O", 0.2026, 0.6018, 0.8636], ["O", 0.5002, 0.5036, 0.9603], ["O", 0.0468, 0.5476, 0.6629], ["Ta", 0.001, 0.169, 0.6859], ["O", 0.7961, 0.6741, 0.9616], ["O", 0.9151, 0.2559, 0.7083], ["O", 0.1475, 0.3637, 0.7587], ["O", 0.8448, 0.1312, 0.8303], ["O", 0.3299, 0.7326, 0.6603], ["Hf", 0.7366, 0.0457, 0.7902], ["Ta", 0.1712, 0.7052, 0.6883], ["O", 0.6349, 0.064, 0.7132], ["O", 0.7385, 0.6392, 0.7126], ["Ta", 0.7393, 0.2196, 0.6914], ["O", 0.1301, 0.2781, 0.9562], ["O", 0.5559, 0.5891, 0.7592], ["Ta", 0.3633, 0.9402, 0.793], ["O", 0.5396, 0.7686, 0.7179], ["O", 0.6398, 0.8054, 0.9572], ["O", 0.9997, 0.6136, 0.9111], ["O", 0.3269, 0.8654, 0.7033], ["Hf", 0.0166, 0.9104, 0.8815], ["O", 0.6986, 0.6589, 0.8166], ["Ta", 0.0821, 0.1427, 0.7611], ["O", 0.8458, 0.8962, 0.7147], ["O", 0.8224, 0.3126, 0.9116], ["O", 0.3035, 0.7943, 0.9128], ["Ta", 0.6421, 0.6348, 0.9363]]}, "structure_after_r2scan": {"lattice_angstrom": [[9.567, 5.524, 0.0], [-9.567, 5.524, 0.0], [0.0, 0.0, 45.12]], "sites_fractional": [["Ga", 0.0058, 0.5082, 0.6241], ["Ga", 0.1593, 0.8332, 0.623], ["Ga", 0.9954, 0.9995, 0.622], ["Ga", 0.1651, 0.3371, 0.6224], ["Ga", 0.3342, 0.6781, 0.6221], ["Ga", 0.3338, 0.1684, 0.6153], ["Ga", 0.5036, 0.5036, 0.6235], ["Ga", 0.6625, 0.8364, 0.6231], ["Ga", 0.5091, 0.0095, 0.6223], ["Ga", 0.6704, 0.3352, 0.622], ["Ga", 0.8299, 0.6646, 0.6209], ["Ga", 0.833, 0.1685, 0.6197], ["N", 0.1667, 0.673, 0.6069], ["N", 0.3328, 1.0, 0.6091], ["N", 0.1655, 0.1681, 0.6081], ["N", 0.335, 0.5048, 0.6103], ["N", 0.4998, 0.8403, 0.6066], ["N", 0.5019, 0.3352, 0.6077], ["N", 0.6648, 0.6693, 0.6078], ["N", 0.8325, 0.001, 0.6072], ["N", 0.6703, 0.1735, 0.606], ["N", 0.8359, 0.5012, 0.6078], ["N", 0.9957, 0.8352, 0.6073], ["N", 0.0019, 0.3394, 0.6078], ["Ga", 0.1664, 0.6671, 0.5645], ["Ga", 0.3333, 0.9974, 0.5644], ["Ga", 0.1646, 0.1666, 0.5639], ["Ga", 0.334, 0.5015, 0.5655], ["Ga", 0.5002, 0.8341, 0.5644], ["Ga", 0.5024, 0.3355, 0.5638], ["Ga", 0.6667, 0.6678, 0.5648], ["Ga", 0.8324, 0.9993, 0.5644], ["Ga", 0.6671, 0.1675, 0.5637], ["Ga", 0.8347, 0.5002, 0.5648], ["Ga", 0.9993, 0.8333, 0.5644], ["Ga", 0.0001, 0.3352, 0.5647], ["N", 0.0, 0.5, 0.5501], ["N", 0.1667, 0.8333, 0.5501], ["N", 0.0, 0.0, 0.5501], ["N", 0.1667, 0.3333, 0.5501], ["N", 0.3333, 0.6667, 0.5501], ["N", 0.3333, 0.1667, 0.5501], ["N", 0.5, 0.5, 0.5501], ["N", 0.6667, 0.8333, 0.5501], ["N", 0.5, 0.0, 0.5501], ["N", 0.6667, 0.3333, 0.5501], ["N", 0.8333, 0.6667, 0.5501], ["N", 0.8333, 0.1667, 0.5501], ["Ga", 0.0, 0.5, 0.5067], ["Ga", 0.1667, 0.8333, 0.5067], ["Ga", 0.0, 0.0, 0.5067], ["Ga", 0.1667, 0.3333, 0.5067], ["Ga", 0.3333, 0.6667, 0.5067], ["Ga", 0.3333, 0.1667, 0.5067], ["Ga", 0.5, 0.5, 0.5067], ["Ga", 0.6667, 0.8333, 0.5067], ["Ga", 0.5, 0.0, 0.5067], ["Ga", 0.6667, 0.3333, 0.5067], ["Ga", 0.8333, 0.6667, 0.5067], ["Ga", 0.8333, 0.1667, 0.5067], ["N", 0.1667, 0.6667, 0.4925], ["N", 0.3333, 1.0, 0.4925], ["N", 0.1667, 0.1667, 0.4925], ["N", 0.3333, 0.5, 0.4925], ["N", 0.5, 0.8333, 0.4925], ["N", 0.5, 0.3333, 0.4925], ["N", 0.6667, 0.6667, 0.4925], ["N", 0.8333, 1.0, 0.4925], ["N", 0.6667, 0.1667, 0.4925], ["N", 0.8333, 0.5, 0.4925], ["N", 0.0, 0.8333, 0.4925], ["N", 1.0, 0.3333, 0.4925], ["Ga", 0.1667, 0.6667, 0.4492], ["Ga", 0.3333, 1.0, 0.4492], ["Ga", 0.1667, 0.1667, 0.4492], ["Ga", 0.3333, 0.5, 0.4492], ["Ga", 0.5, 0.8333, 0.4492], ["Ga", 0.5, 0.3333, 0.4492], ["Ga", 0.6667, 0.6667, 0.4492], ["Ga", 0.8333, 1.0, 0.4492], ["Ga", 0.6667, 0.1667, 0.4492], ["Ga", 0.8333, 0.5, 0.4492], ["Ga", 0.0, 0.8333, 0.4492], ["Ga", 1.0, 0.3333, 0.4492], ["N", 0.0, 0.5, 0.435], ["N", 0.1667, 0.8333, 0.435], ["N", 0.0, 0.0, 0.435], ["N", 0.1667, 0.3333, 0.435], ["N", 0.3333, 0.6667, 0.435], ["N", 0.3333, 0.1667, 0.435], ["N", 0.5, 0.5, 0.435], ["N", 0.6667, 0.8333, 0.435], ["N", 0.5, 0.0, 0.435], ["N", 0.6667, 0.3333, 0.435], ["N", 0.8333, 0.6667, 0.435], ["N", 0.8333, 0.1667, 0.435], ["Ga", 0.0, 0.5, 0.3916], ["Ga", 0.1667, 0.8333, 0.3916], ["Ga", 0.0, 0.0, 0.3916], ["Ga", 0.1667, 0.3333, 0.3916], ["Ga", 0.3333, 0.6667, 0.3916], ["Ga", 0.3333, 0.1667, 0.3916], ["Ga", 0.5, 0.5, 0.3916], ["Ga", 0.6667, 0.8333, 0.3916], ["Ga", 0.5, 0.0, 0.3916], ["Ga", 0.6667, 0.3333, 0.3916], ["Ga", 0.8333, 0.6667, 0.3916], ["Ga", 0.8333, 0.1667, 0.3916], ["N", 0.1667, 0.6667, 0.3774], ["N", 0.3333, 1.0, 0.3774], ["N", 0.1667, 0.1667, 0.3774], ["N", 0.3333, 0.5, 0.3774], ["N", 0.5, 0.8333, 0.3774], ["N", 0.5, 0.3333, 0.3774], ["N", 0.6667, 0.6667, 0.3774], ["N", 0.8333, 1.0, 0.3774], ["N", 0.6667, 0.1667, 0.3774], ["N", 0.8333, 0.5, 0.3774], ["N", 0.0, 0.8333, 0.3774], ["N", 1.0, 0.3333, 0.3774], ["H", 0.3333, 1.0, 0.3548], ["H", 0.1667, 0.1667, 0.3548], ["H", 0.3333, 0.5, 0.3548], ["H", 0.5, 0.8333, 0.3548], ["H", 0.6667, 0.6667, 0.3548], ["H", 0.6667, 0.1667, 0.3548], ["H", 0.8333, 0.5, 0.3548], ["H", 0.0, 0.8333, 0.3548], ["H", 1.0, 0.3333, 0.3548], ["Ga", 0.0026, 0.4965, 0.0009], ["Ga", 0.1661, 0.8278, 0.0007], ["Ga", 0.0002, 0.9977, 0.0064], ["Ga", 0.1631, 0.3269, 0.9979], ["Ga", 0.3351, 0.667, 0.0], ["Ga", 0.3384, 0.165, 0.9997], ["Ga", 0.4991, 0.4961, 0.0009], ["Ga", 0.6627, 0.8262, 0.9978], ["Ga", 0.5038, 0.9976, 0.9986], ["Ga", 0.6667, 0.3303, 0.0011], ["Ga", 0.829, 0.6639, 0.9999], ["Ga", 0.8336, 0.1674, 0.9989], ["N", 0.1676, 0.663, 0.0155], ["N", 0.3351, 0.996, 0.0131], ["N", 0.1686, 0.1646, 0.0142], ["N", 0.3289, 0.4946, 0.0129], ["N", 0.5024, 0.8322, 0.0142], ["N", 0.5013, 0.3318, 0.015], ["N", 0.6635, 0.6647, 0.0152], ["N", 0.831, 0.9966, 0.0125], ["N", 0.6676, 0.1629, 0.0149], ["N", 0.8359, 0.4998, 0.0136], ["N", 0.9989, 0.8302, 0.0144], ["N", 0.0008, 0.3283, 0.0144], ["Ga", 0.1671, 0.6658, 0.0578], ["Ga", 0.3345, 0.9996, 0.0568], ["Ga", 0.1687, 0.1685, 0.0579], ["Ga", 0.3323, 0.4994, 0.0567], ["Ga", 0.5004, 0.8335, 0.057], ["Ga", 0.5006, 0.3336, 0.0577], ["Ga", 0.6659, 0.6668, 0.0576], ["Ga", 0.8306, 0.9994, 0.0573], ["Ga", 0.6664, 0.1657, 0.0574], ["Ga", 0.8338, 0.5, 0.0571], ["Ga", 0.9998, 0.8313, 0.0581], ["Ga", 0.0003, 0.3326, 0.0573], ["N", 0.0, 0.5, 0.0717], ["N", 0.1667, 0.8333, 0.0717], ["N", 0.0, 0.0, 0.0717], ["N", 0.1667, 0.3333, 0.0717], ["N", 0.3333, 0.6667, 0.0717], ["N", 0.3333, 0.1667, 0.0717], ["N", 0.5, 0.5, 0.0717], ["N", 0.6667, 0.8333, 0.0717], ["N", 0.5, 0.0, 0.0717], ["N", 0.6667, 0.3333, 0.0717], ["N", 0.8333, 0.6667, 0.0717], ["N", 0.8333, 0.1667, 0.0717], ["Ga", 0.0, 0.5, 0.1151], ["Ga", 0.1667, 0.8333, 0.1151], ["Ga", 0.0, 0.0, 0.1151], ["Ga", 0.1667, 0.3333, 0.1151], ["Ga", 0.3333, 0.6667, 0.1151], ["Ga", 0.3333, 0.1667, 0.1151], ["Ga", 0.5, 0.5, 0.1151], ["Ga", 0.6667, 0.8333, 0.1151], ["Ga", 0.5, 0.0, 0.1151], ["Ga", 0.6667, 0.3333, 0.1151], ["Ga", 0.8333, 0.6667, 0.1151], ["Ga", 0.8333, 0.1667, 0.1151], ["N", 0.1667, 0.6667, 0.1293], ["N", 0.3333, 1.0, 0.1293], ["N", 0.1667, 0.1667, 0.1293], ["N", 0.3333, 0.5, 0.1293], ["N", 0.5, 0.8333, 0.1293], ["N", 0.5, 0.3333, 0.1293], ["N", 0.6667, 0.6667, 0.1293], ["N", 0.8333, 1.0, 0.1293], ["N", 0.6667, 0.1667, 0.1293], ["N", 0.8333, 0.5, 0.1293], ["N", 0.0, 0.8333, 0.1293], ["N", 1.0, 0.3333, 0.1293], ["Ga", 0.1667, 0.6667, 0.1727], ["Ga", 0.3333, 1.0, 0.1727], ["Ga", 0.1667, 0.1667, 0.1727], ["Ga", 0.3333, 0.5, 0.1727], ["Ga", 0.5, 0.8333, 0.1727], ["Ga", 0.5, 0.3333, 0.1727], ["Ga", 0.6667, 0.6667, 0.1727], ["Ga", 0.8333, 1.0, 0.1727], ["Ga", 0.6667, 0.1667, 0.1727], ["Ga", 0.8333, 0.5, 0.1727], ["Ga", 0.0, 0.8333, 0.1727], ["Ga", 1.0, 0.3333, 0.1727], ["N", 0.0, 0.5, 0.1869], ["N", 0.1667, 0.8333, 0.1869], ["N", 0.0, 0.0, 0.1869], ["N", 0.1667, 0.3333, 0.1869], ["N", 0.3333, 0.6667, 0.1869], ["N", 0.3333, 0.1667, 0.1869], ["N", 0.5, 0.5, 0.1869], ["N", 0.6667, 0.8333, 0.1869], ["N", 0.5, 0.0, 0.1869], ["N", 0.6667, 0.3333, 0.1869], ["N", 0.8333, 0.6667, 0.1869], ["N", 0.8333, 0.1667, 0.1869], ["Ga", 0.0, 0.5, 0.2302], ["Ga", 0.1667, 0.8333, 0.2302], ["Ga", 0.0, 0.0, 0.2302], ["Ga", 0.1667, 0.3333, 0.2302], ["Ga", 0.3333, 0.6667, 0.2302], ["Ga", 0.3333, 0.1667, 0.2302], ["Ga", 0.5, 0.5, 0.2302], ["Ga", 0.6667, 0.8333, 0.2302], ["Ga", 0.5, 0.0, 0.2302], ["Ga", 0.6667, 0.3333, 0.2302], ["Ga", 0.8333, 0.6667, 0.2302], ["Ga", 0.8333, 0.1667, 0.2302], ["N", 0.1667, 0.6667, 0.2444], ["N", 0.3333, 1.0, 0.2444], ["N", 0.1667, 0.1667, 0.2444], ["N", 0.3333, 0.5, 0.2444], ["N", 0.5, 0.8333, 0.2444], ["N", 0.5, 0.3333, 0.2444], ["N", 0.6667, 0.6667, 0.2444], ["N", 0.8333, 1.0, 0.2444], ["N", 0.6667, 0.1667, 0.2444], ["N", 0.8333, 0.5, 0.2444], ["N", 0.0, 0.8333, 0.2444], ["N", 1.0, 0.3333, 0.2444], ["H", 0.3333, 1.0, 0.267], ["H", 0.1667, 0.1667, 0.267], ["H", 0.3333, 0.5, 0.267], ["H", 0.5, 0.8333, 0.267], ["H", 0.6667, 0.6667, 0.267], ["H", 0.6667, 0.1667, 0.267], ["H", 0.8333, 0.5, 0.267], ["H", 0.0, 0.8333, 0.267], ["H", 1.0, 0.3333, 0.267], ["O", 0.1106, 0.0401, 0.9159], ["O", 0.3439, 0.3774, 0.9012], ["Ta", 0.0293, 0.1777, 0.8506], ["O", 0.0383, 0.5573, 0.7655], ["O", 0.6295, 0.1325, 0.8514], ["O", 0.6819, 0.0224, 0.9106], ["O", 0.8478, 0.7645, 0.905], ["O", 0.5429, 0.1872, 0.9069], ["Ta", 0.6779, 0.1815, 0.9347], ["O", 0.7517, 0.3781, 0.7163], ["O", 0.9805, 0.9963, 0.6638], ["O", 0.4575, 0.6041, 0.8499], ["O", 0.689, 0.8538, 0.7738], ["Ta", 0.6535, 0.4723, 0.6906], ["O", 0.0799, 0.9768, 0.7583], ["O", 0.8536, 0.6477, 0.769], ["O", 0.5556, 0.0583, 0.6613], ["O", 0.4494, 0.2691, 0.852], ["O", 0.34, 0.0859, 0.8061], ["O", 0.5395, 0.0037, 0.9581], ["O", 0.9224, 0.7082, 0.8573], ["O", 0.2186, 0.3599, 0.8486], ["O", 0.6651, 0.3013, 0.9618], ["Ta", 0.6887, 0.7718, 0.7373], ["Hf", 0.6962, 0.9948, 0.8628], ["O", 0.7999, 0.2449, 0.7759], ["O", 0.3502, 0.8426, 0.8274], ["O", 0.1884, 0.8818, 0.8734], ["O", 0.2124, 0.5988, 0.7176], ["O", 0.687, 0.3411, 0.6634], ["Ta", 0.1645, 0.6606, 0.9377], ["O", 0.0261, 0.2454, 0.8898], ["O", 0.0546, 0.7932, 0.8055], ["Hf", 0.2487, 0.2225, 0.9306], ["O", 0.8398, 0.474, 0.8098], ["O", 0.8391, 0.1674, 0.6603], ["O", 0.3394, 0.6994, 0.96], ["O", 0.9082, 0.0919, 0.7652], ["O", 0.1366, 0.2979, 0.6624], ["Hf", 0.9326, 0.8063, 0.6885], ["O", 0.1152, 0.8273, 0.6627], ["O", 0.3419, 0.1771, 0.9602], ["O", 0.6315, 0.8395, 0.6617], ["O", 0.8875, 0.9893, 0.8676], ["Ta", 0.2051, 0.5561, 0.7581], ["O", 0.4403, 0.439, 0.8032], ["Ta", 0.3011, 0.8023, 0.868], ["O", 0.6623, 0.5043, 0.9114], ["Ta", 0.3192, 0.5058, 0.8774], ["O", 0.1428, 0.092, 0.8534], ["O", 0.2565, 0.8278, 0.7637], ["O", 0.5507, 0.0148, 0.7817], ["O", 0.5324, 0.4768, 0.6624], ["O", 0.3063, 0.2369, 0.7684], ["O", 0.5082, 0.3913, 0.7187], ["Hf", 0.5099, 0.8867, 0.6871], ["O", 0.5108, 0.6676, 0.9105], ["O", 0.8169, 0.6467, 0.6617], ["O", 0.6334, 0.8829, 0.8262], ["O", 0.3611, 0.6478, 0.7834], ["Hf", 0.8188, 0.4185, 0.7661], ["O", 0.0392, 0.4872, 0.961], ["O", 0.8439, 0.1879, 0.9583], ["O", 0.1334, 0.7795, 0.9619], ["O", 0.1063, 0.1856, 0.8063], ["O", 0.037, 0.7382, 0.7146], ["Ta", 0.8445, 0.5969, 0.8928], ["O", 0.1105, 0.1744, 0.7178], ["Hf", 0.0572, 0.7886, 0.7608], ["O", 0.7567, 0.4395, 0.8653], ["O", 0.4938, 0.8644, 0.8779], ["Hf", 0.5389, 0.6757, 0.8073], ["Hf", 0.3082, 0.2439, 0.8194], ["O", 0.1861, 0.5058, 0.9153], ["Ta", 0.5965, 0.2642, 0.8689], ["O", 0.6106, 0.3509, 0.7721], ["Hf", 0.007, 0.3295, 0.9281], ["Ta", 0.4831, 0.3983, 0.7618], ["Ta", 0.8696, 0.6516, 0.8146], ["Hf", 0.5105, 0.8404, 0.9269], ["O", 0.2192, 0.6117, 0.8651], ["O", 0.4978, 0.4989, 0.9602], ["O", 0.0479, 0.5487, 0.6633], ["Ta", 0.0009, 0.1676, 0.6864], ["O", 0.7918, 0.6692, 0.9613], ["O", 0.9148, 0.2548, 0.7088], ["O", 0.1622, 0.3743, 0.7588], ["O", 0.8587, 0.1438, 0.831], ["O", 0.3329, 0.7314, 0.6608], ["Hf", 0.7471, 0.0559, 0.7913], ["Ta", 0.1749, 0.7074, 0.6886], ["O", 0.6368, 0.0647, 0.7135], ["O", 0.7428, 0.6448, 0.7126], ["Ta", 0.7408, 0.2209, 0.6919], ["O", 0.1367, 0.2804, 0.9568], ["O", 0.5683, 0.5986, 0.7603], ["Ta", 0.3714, 0.9459, 0.7936], ["O", 0.5456, 0.7751, 0.7192], ["O", 0.6412, 0.8047, 0.9569], ["O", 0.0061, 0.6194, 0.9112], ["O", 0.3298, 0.8713, 0.7024], ["Hf", 0.0285, 0.9211, 0.8813], ["O", 0.7118, 0.6707, 0.817], ["Ta", 0.0945, 0.1556, 0.7616], ["O", 0.8545, 0.9025, 0.7154], ["O", 0.8313, 0.3177, 0.912], ["O", 0.3105, 0.8025, 0.9135], ["Ta", 0.6378, 0.631, 0.9363]]}, "definitions": "The barrier for holes is the channel's valence edge less the insulator's, and that for electrons is the insulator's conduction edge less the channel's. By our own rule, the glass's valence edge passes over one filled level for every 20 anions, which in oxides usually puts it 0.2 to 0.7 eV under the highest, and with nitrogen can put it further. Its conduction edge passes over up to as many empty levels that are spread over fewer than ten atoms.", "run_times": ["r²SCAN and HSE06 on the channel's crystal (4 atoms): 11 s on 16 vCPUs (Intel Xeon).", "melt, quench and vibrations of the glass with PET-MAD, 6 runs (99 atoms): 2,014 to 2,420 s each on 4 vCPUs (AMD EPYC).", "r²SCAN relaxation of the glass in the DFT code, 6 runs (99 atoms): 110 to 450 s each on 16 vCPUs (AMD EPYC, Intel Xeon).", "levels of the glass in the DFT code, once with HSE06 and twice with dielectric-dependent PBE0, 6 runs (99 atoms): 310 to 580 s each on 16 vCPUs (AMD EPYC, Intel Xeon).", "melt and quench of the insulator on the channel with PET-MAD, 10 runs (276 atoms): 1,112 to 1,823 s each on 16 vCPUs (AMD EPYC, Intel Xeon).", "r²SCAN relaxation of the stack in the DFT code, 10 runs (366 atoms): 374 to 1,353 s each on 16 vCPUs (AMD EPYC, Intel Xeon)."]}